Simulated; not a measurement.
{"formula": "WMo2Fe", "space_group": "Cmm2", "property": "orbital make-up of the electronic states", "method": {"name": "r²SCAN, with Löwdin's projections of the states", "program": "our DFT code", "known_error": "In our tests on 61 crystals, our DFT code and VASP agreed within 0.05 eV on a centre and 1 point on a share nine times in ten, but another choice of orbitals often changes a share by 10 to 60% of itself, and typically moves a centre by 0.1 eV, or by 0.3 for an early metal's d and 0.7 for a metal's p."}, "notes": ["Our DFT code projects the states on free atoms' orbitals, made orthogonal by Löwdin's method, and our own script averages over energy, so counts and shares are approximate.", "A shell's centre is the mean energy of the middle 80% of its filled states, over all its element's atoms, and its marks are the means around their 10% and 90% points. Its count includes its share of the bonds, so a formally empty shell has one too.", "Energies are from the Fermi level, and states are counted down to −12 eV, or −17 for W 5d and Mo 4d. A shell may have gaps between its marks, so its centre is a mean and needn't be a level. Weight in a distant band can pull a mark far out, and the centre too.", "Densities of states are of both spins, and are converged to about 5%, except beside narrow peaks and in dips. Those at the Fermi level are averaged over about 0.1 eV, so beside a steep edge they take in its tail.", "The rest of the states lies in shells that aren't named, such as most elements' outer s, or in no orbital, as between the atoms. Most metals' empty p shells aren't projected on, so their neighbours' counts and shares take in part of that weight.", "These states are calculated without spin–orbit coupling, which would split W 5d.", "The remaining notes are on the crystal's structure and ground state.", "r²SCAN puts the magnetic metals Cr, Fe and Co too low in energy beside many of their compounds, so one that has been made can seem unstable, most of all where that element is among its competing phases.", "r²SCAN can give a metal moments that are too large, or that the real one lacks, and can choose the wrong order."], "structure": {"cell": {"a": 3.148, "b": 4.342, "c": 8.673}, "sites": [["W", "2a", 0, 0, 0], ["Mo", "2a", 0, 0, 0.4805], ["Mo", "2b", 0, 0.5, 0.7398], ["Fe", "2b", 0, 0.5, 0.2403]], "relaxed_in": "r²SCAN", "starting_structure": "a calculated one from the Alexandria database"}, "values": {"filled_shells": {"W 5d": {"electrons_per_atom": 5.0, "centre_eV": -3.05, "lower_mark_eV": -5.2, "upper_mark_eV": -1.0}, "Mo 4d": {"electrons_per_atom": 5.2, "centre_eV": -2.94, "lower_mark_eV": -4.9, "upper_mark_eV": -1.0}, "Fe 3d": {"electrons_per_atom": 6.6, "centre_eV": -2.8, "lower_mark_eV": -4.6, "upper_mark_eV": -0.9}}, "states_at_the_fermi_level_per_eV_per_atom": 0.53, "mean_states_per_eV_per_atom_in_ranges_from_the_fermi_level": {"−1.5 to 0 eV": 0.76, "−0.3 to 0 eV": 0.55, "0 to 0.3 eV": 0.53, "0 to 1.5 eV": 0.81}, "shares_at_the_fermi_level_percent": {"Mo 4d": 44, "W 5d": 21, "Fe 3d": 21, "the rest": 14}, "states_at_the_fermi_level_per_eV_per_atom_of_its_element": {"W 5d": 0.44, "Mo 4d": 0.47, "Fe 3d": 0.44}}, "ground_state": {"method": "r²SCAN", "program": "our DFT code", "energy_above_hull_meV_per_atom": 100, "magnetic_order": "antiferromagnetic"}, "notes_on_the_results": {"notes": ["Within 1.5 eV of the Fermi level the density of states, per eV and atom and averaged over about 0.1 eV, is highest (1.26) at the lower end of that range. Within 1.5 eV of the Fermi level it is lowest (0.53) at +0.10 eV."]}, "run_times": {"this_property": ["Our DFT code, r²SCAN single point with density of states (8 atoms, 588 k-points, 2,704-point k-mesh for the density of states, spin-polarised): 86 s on 16 vCPUs (Intel Xeon)."]}}